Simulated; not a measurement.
{"formula": "TbSe", "space_group": "Fm-3m", "property": "optical response and colour of a metal", "method": {"name": "r²SCAN", "program": "our DFT code", "known_error": "In our tests on 21 metals, its reflectance near 633 nm missed the measured one by 4 percentage points in the median, but by 19 to 28 in copper, TiN and AuAl₂, and in an earlier test by 38 in VN."}, "notes": ["The spectrum is that of independent particles, without local fields or spin–orbit coupling. The free electrons' damping isn't calculated, but taken as 0.1 eV. The transitions between bands are smeared by 0.1 eV, and their lifetimes, which would smooth peaks and dips, are left out.", "A reflectance is a flat surface's at normal incidence, and the colour is that of its mirror reflection in daylight. They and ε are means over polarisations. The film is free-standing and has that mean ε, and the sunlight is AM1.5G. The sphere is far smaller than the wavelength, and a value for a range is a mean over photon energy.", "The 4f electrons of Tb are held in the core, so every transition from or to them is missing.", "The lowest plasmon is taken as the first energy at which ε₁ rises through zero with an ε₂ under 2, or under 5 if that zero is sharp. The strongest peak of energy loss can lie far higher.", "The remaining notes are on the crystal's structure and ground state.", "Tb is calculated as trivalent, with its 4f electrons held in the core, so their moment and levels are left out. Its PAW file is pslibrary's, regenerated with an added f projector that was set by agreement with VASP."], "caution": "The crystal's structure or ground state is in some doubt; see the notes after the results.", "values": {"unscreened_plasma_energy_of_free_electrons_eV": 6.63, "lowest_plasmon_eV": 2.77, "interband_onset_eV": null, "width_of_clear_window_above_plasmon_eV": 0.0, "reflectance_percent": {"450 nm": 20, "550 nm": 65, "633 nm": 80, "650 nm": 82}, "permittivity_at_633_nm": {"ε1": -5.9, "ε2": 1.9}, "interband_ε2": {"0.5 eV": 3.6, "0.75 eV": 1.9, "1 eV": 1.8, "1.25 eV": 1.7, "1.5 eV": 1.6, "2 eV": 1.3, "3 eV": 1.3, "5 eV": 5.9}, "plasmonic_quality_−ε1/ε2_at_633_nm": 3.1, "colour_CIELAB": {"L*": 84, "a*": 0, "b*": 50, "C*": 50}, "sunlight_absorbed_by_an_opaque_piece_percent": 27, "daylight_through_a_10_nm_film_percent": 79, "absorption_of_a_small_sphere_in_water_um2_per_um3": {"400 to 700 nm": 56, "700 to 1350 nm": 3.5}, "mean_interband_ε2_from_800_to_2500_nm": 1.9}, "structure": {"cell": {"a": 5.765}, "sites": [["Tb", "4a", 0, 0, 0], ["Se", "4b", 0.5, 0.5, 0.5]], "relaxed_in": "r²SCAN", "starting_structure": "a measured one from the Crystallography Open Database"}, "ground_state": {"method": "r²SCAN", "program": "our DFT code", "energy_above_hull_meV_per_atom": 0, "magnetic_order_without_4f_moments": "none"}, "notes_on_the_results": {"notes": ["With the transitions between bands, the lowest plasmon lies at 2.77 eV, where the mean ε₁ rises through zero and ε₂, with the free electrons' part, is 1.7.", "The mean ε₂ of the transitions between bands is already over 1 at 0.3 eV, the lowest energy that is looked at, so no onset is given. It is over 1 at the plasmon, so no clear window, in which it would stay under 1, opens there.", "Between 0.5 and 5 eV, a small sphere of it in water absorbs with its most prominent peak at 2.20 eV, where its cross-section for each volume is 136 μm² per μm³ and ε is −3.4 + 1.7i. The sphere's plasmon needs ε₁ near −3.5 and a small ε₂.", "The remaining notes are on the crystal's structure and ground state.", "Learned potentials relaxed some other structures of this formula and put them higher, and DFT didn't calculate them, so one may still be lower."]}, "run_times": {"this_property": ["Our DFT code, r²SCAN single point with independent-particle optics (2 atoms, 11×11×11 k-mesh, 20 empty bands): 20 s on 4 vCPUs (AMD EPYC)."]}}